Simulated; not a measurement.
{"formula": "La2Ir2In", "space_group": "C2/c", "property": "Bader charges", "method": {"name": "r²SCAN, with Bader's analysis of the density", "program": "our DFT code", "known_error": "In our tests on over 100 crystals, our DFT code's and VASP's mean charges of an element differed by 0.01 e in the median, and by about 0.3 e at most, in perchlorates, where our DFT code's match a calculation with all the electrons."}, "notes": ["A Bader charge is not an oxidation state: in a salt it's usually smaller, and in an alloy it also counts how the atoms share the space.", "Our own script averages the atoms' charges, and gives any maximum of the density on a bond between two like atoms of a non-metal or metalloid to those atoms.", "Electrons between the atoms, as in an electride, count as an atom's unless the density has a maximum there.", "The values leave out spin–orbit coupling."], "structure": {"cell": {"a": 10.3, "b": 5.786, "c": 8.265, "beta": 104.47}, "sites": [["La", "8f", 0.1439, 0.1671, 0.1471], ["Ir", "8f", 0.1421, 0.3598, 0.4999], ["In", "4e", 0, 0.6548, 0.25]], "relaxed_in": "r²SCAN", "starting_structure": "a calculated one from the Alexandria database"}, "values": {"mean_charges_e": {"La": 1.43, "Ir": -1.38, "In": -0.11}, "mean_basin_volumes_Å3": {"La": 22.1, "Ir": 25.9, "In": 23.3}}, "ground_state": {"method": "r²SCAN", "program": "our DFT code", "energy_above_hull_meV_per_atom": 0, "magnetic_order": "none"}, "run_times": {"this_property": ["Our DFT code, r²SCAN single point with Bader charges (10 atoms, 405 k-points): 18 s on 16 vCPUs (AMD EPYC)."]}}